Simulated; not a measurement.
{"material": "amorphous Zr₁O₁.₂₂N₀.₅₂ on Si", "family": "amorphous insulators on silicon, germanium and other cubic channels", "design": {"channel": "Si", "host": "Zr", "guest": null, "share": 0.2, "nitrogen": 0.3}, "what": "one periodic stack of amorphous Zr₁O₁.₂₂N₀.₅₂ and Si(001), with two interfaces", "formula": "Zr42N26O61Si88", "method": "A stack is periodic, with two abrupt interfaces on Si(001), and has no native oxide, interlayer, hydrogen or fixed charge. The insulator has just enough extra anions to take the electrons of the faces' cut bonds. The insulator was melted and quenched between the faces by the learned potential PET-MAD, with every mass set to 25 u, under restraints that keep the channel whole, its back bonds free of anions, the anions apart and the film unpolarised. Then r²SCAN relaxed it for up to about eight steps at one k-point, with the channel's inner planes held, and lined up the two sides by the potentials at their atoms. The insulator's edges are medians over 6 cells of the glass alone, which PET-MAD quenched and r²SCAN relaxed. They are from PBE0 with 1/ε∞ of exact exchange, in one snapshot of PET-MAD's zero-point and 300 K vibrations. The channel's edges are HSE06's at r²SCAN's lattice, with the valence edge raised as spin–orbit coupling raises r²SCAN's. The code is our DFT code, but for the channel's lattice and spin–orbit shift and the glass's ε∞, which are VASP's.", "check_against_measurements": {"summary": "This method failed its check, against internal photoemission from one group on 12 channels and photoemission from seven groups on silicon. Between channels, a change in the insulator's conduction edge over the channel's valence edge was 0.68 eV off (root mean square), where 0.5 was allowed and predicting no change gives 0.70. A change of insulator was 0.69 eV off for electrons, against 0.64, and 0.87 for holes, against 0.92. Without silica, both were about twice as far off as predicting no change. Against internal photoemission, the conduction edges of insulators other than silica lay 0.5 eV too low on silicon, on average, and 0.5 eV too high on germanium. Barriers for holes were 0.7 eV too high on average, and Al₂O₃'s and HfO₂'s on silicon 0.9 to 2.3 eV too high. Nine of the alloy channels weren't compared, SiGe among them. The channel's gap, which the barrier for electrons subtracts, is unchecked, as are the density, the permittivity and the bonds.", "properties": {}}, "caveats": ["The potential feels no long-range field, and it sets where the ions near the interface end up, and so the interface's dipole. Melting eight pairs again in r²SCAN moved their mean barriers by up to 0.7 eV, and the standard errors leave that out.", "A stack has a gap if r²SCAN gives it over 0.3 eV at its one k-point. The others are averaged in, and the mean is unsound if they are the majority.", "By our own rule, a cell is partly crystallised if its cations' strongest Bragg peak is over half a perfect crystal's. Glassy ones have 0.15 to 0.4 of it, and some lie between.", "The hybrid's gaps of these glasses can miss those of real films by about 2 eV either way. Silica's is 9.9 eV against a measured 8.9 (Afanas'ev and Stesmans, 2000)."], "why_null": "On silicon, melts by this potential put the conduction edges of Al₂O₃, AlN and ZrO₂ 0.9 to 1.7 eV below those from internal photoemission, so such melts' barriers are left null where the cations are mostly Al or mostly Zr.", "against_photoemission": "This very pair wasn't compared. In the check's ZrO₂ on Si, the insulator's conduction edge over the channel's valence edge is 0.57 eV below the median of 3 series of measurements (whose values span 1.0 eV), and the barrier for holes is 0.30 eV above the median of 3 series of measurements (whose values span 0.6 eV). Nitrogen moves the valence edge, and this design may miss by another amount.", "this_stack": {"electron_barrier_ev": null, "hole_barrier_ev": null, "r2scan_gap_at_one_k_point_ev": 0.945}, "mean_of_all_stacks": {"electron_barrier_ev": null, "hole_barrier_ev": null, "percent_with_a_gap": 90.0}, "partly_crystallised": false, "strongest_bragg_peak_of_the_cations": 0.409, "mean_atom_of_the_channel_faces": {"bonds_to_insulator_anions": 2.0, "bonds_to_insulator_cations": 0.062, "bonds_along_the_face": 0.0, "share_with_under_four_bonds": 0.0}, "largest_force_left_ev_angstrom": 0.067, "quench_ps": 13.8, "structure_from_learned_potential": {"lattice_angstrom": [[10.88, 0.0, 0.0], [0.0, 10.88, 0.0], [0.0, 0.0, 29.56]], "sites_fractional": [["Si", 0.9501, 0.0032, 0.4712], ["Si", 0.2879, 0.2652, 0.4576], ["Si", 0.998, 0.4703, 0.4582], ["Si", 0.2633, 0.7604, 0.4631], ["Si", 0.4692, 0.9783, 0.4638], ["Si", 0.7703, 0.2782, 0.457], ["Si", 0.4731, 0.4932, 0.4506], ["Si", 0.777, 0.781, 0.4705], ["Si", 0.1305, 0.3619, 0.4109], ["Si", 0.3856, 0.1228, 0.4118], ["Si", 0.1136, 0.8868, 0.4239], ["Si", 0.3625, 0.6329, 0.4088], ["Si", 0.6261, 0.3827, 0.4125], ["Si", 0.8639, 0.1235, 0.4135], ["Si", 0.6279, 0.8752, 0.4209], ["Si", 0.884, 0.6337, 0.4214], ["Si", 0.9974, 0.2425, 0.3675], ["Si", 0.2441, 0.9994, 0.371], ["Si", 0.0039, 0.7565, 0.372], ["Si", 0.2458, 0.4973, 0.366], ["Si", 0.5055, 0.2517, 0.367], ["Si", 0.7427, 0.9965, 0.369], ["Si", 0.5045, 0.7536, 0.3693], ["Si", 0.757, 0.5107, 0.3701], ["Si", 0.125, 0.125, 0.322], ["Si", 0.375, 0.375, 0.322], ["Si", 0.125, 0.625, 0.322], ["Si", 0.375, 0.875, 0.322], ["Si", 0.625, 0.125, 0.322], ["Si", 0.875, 0.375, 0.322], ["Si", 0.625, 0.625, 0.322], ["Si", 0.875, 0.875, 0.322], ["Si", 0.0, 0.0, 0.276], ["Si", 0.25, 0.25, 0.276], ["Si", 0.0, 0.5, 0.276], ["Si", 0.25, 0.75, 0.276], ["Si", 0.5, 0.0, 0.276], ["Si", 0.75, 0.25, 0.276], ["Si", 0.5, 0.5, 0.276], ["Si", 0.75, 0.75, 0.276], ["Si", 0.125, 0.375, 0.23], ["Si", 0.375, 0.125, 0.23], ["Si", 0.125, 0.875, 0.23], ["Si", 0.375, 0.625, 0.23], ["Si", 0.625, 0.375, 0.23], ["Si", 0.875, 0.125, 0.23], ["Si", 0.625, 0.875, 0.23], ["Si", 0.875, 0.625, 0.23], ["Si", 0.0, 0.25, 0.184], ["Si", 0.25, 0.0, 0.184], ["Si", 0.0, 0.75, 0.184], ["Si", 0.25, 0.5, 0.184], ["Si", 0.5, 0.25, 0.184], ["Si", 0.75, 0.0, 0.184], ["Si", 0.5, 0.75, 0.184], ["Si", 0.75, 0.5, 0.184], ["Si", 0.125, 0.125, 0.138], ["Si", 0.375, 0.375, 0.138], ["Si", 0.125, 0.625, 0.138], ["Si", 0.375, 0.875, 0.138], ["Si", 0.625, 0.125, 0.138], ["Si", 0.875, 0.375, 0.138], ["Si", 0.625, 0.625, 0.138], ["Si", 0.875, 0.875, 0.138], ["Si", 0.0002, 0.9982, 0.0902], ["Si", 0.2512, 0.2501, 0.0897], ["Si", 0.0004, 0.5005, 0.0903], ["Si", 0.2474, 0.7513, 0.091], ["Si", 0.4982, 0.0018, 0.0912], ["Si", 0.7484, 0.2527, 0.092], ["Si", 0.505, 0.4941, 0.0905], ["Si", 0.7569, 0.745, 0.0893], ["Si", 0.1228, 0.3728, 0.044], ["Si", 0.3766, 0.1277, 0.0411], ["Si", 0.1208, 0.873, 0.041], ["Si", 0.3757, 0.62, 0.0484], ["Si", 0.6316, 0.3728, 0.0406], ["Si", 0.8768, 0.1317, 0.0473], ["Si", 0.6266, 0.8739, 0.0474], ["Si", 0.8822, 0.6198, 0.0387], ["Si", 0.9857, 0.2606, 0.9957], ["Si", 0.2714, 0.9766, 0.9978], ["Si", 0.0283, 0.7257, 0.9891], ["Si", 0.2377, 0.5143, 0.0009], ["Si", 0.5283, 0.2251, 0.9934], ["Si", 0.7315, 0.0242, 0.0049], ["Si", 0.4862, 0.759, 0.0041], ["Si", 0.7858, 0.4642, 0.9929], ["N", 0.5247, 0.7149, 0.9503], ["O", 0.7094, 0.7125, 0.515], ["O", 0.5072, 0.5483, 0.7786], ["N", 0.3469, 0.6421, 0.5964], ["O", 0.5129, 0.5596, 0.4985], ["Zr", 0.3397, 0.1597, 0.8139], ["Zr", 0.8934, 0.5013, 0.7389], ["O", 0.6109, 0.3936, 0.6745], ["N", 0.5272, 0.2848, 0.754], ["Zr", 0.7229, 0.0272, 0.6459], ["N", 0.2436, 0.6833, 0.5135], ["N", 0.8854, 0.3558, 0.9684], ["O", 0.7177, 0.2398, 0.5066], ["Zr", 0.5283, 0.3118, 0.6161], ["O", 0.2209, 0.4007, 0.5758], ["O", 0.342, 0.7249, 0.7775], ["Zr", 0.8043, 0.7713, 0.5751], ["N", 0.3784, 0.8672, 0.99], ["N", 0.9939, 0.0178, 0.8696], ["O", 0.6465, 0.1661, 0.6062], ["O", 0.4712, 0.2825, 0.8493], ["N", 0.1444, 0.144, 0.5864], ["O", 0.4952, 0.5079, 0.8706], ["Zr", 0.4076, 0.8477, 0.9213], ["O", 0.7227, 0.2748, 0.8588], ["Zr", 0.5088, 0.7197, 0.738], ["O", 0.229, 0.0254, 0.8386], ["Zr", 0.8838, 0.6603, 0.8433], ["O", 0.8881, 0.8751, 0.8028], ["O", 0.741, 0.4142, 0.7627], ["O", 0.846, 0.5844, 0.5643], ["O", 0.6967, 0.6756, 0.715], ["N", 0.2538, 0.1969, 0.5068], ["Zr", 0.8689, 0.1328, 0.8274], ["O", 0.1797, 0.9326, 0.5385], ["O", 0.3695, 0.3779, 0.6585], ["O", 0.3414, 0.0536, 0.7465], ["O", 0.7053, 0.3916, 0.5882], ["O", 0.8476, 0.4796, 0.6711], ["Zr", 0.6138, 0.4095, 0.8192], ["O", 0.0819, 0.9652, 0.6677], ["O", 0.0804, 0.4607, 0.5045], ["N", 0.7439, 0.5229, 0.8504], ["O", 0.8357, 0.1693, 0.6765], ["O", 0.0822, 0.73, 0.8216], ["Zr", 0.5805, 0.1466, 0.8838], ["N", 0.9528, 0.3258, 0.5808], ["Zr", 0.6185, 0.8989, 0.8434], ["Zr", 0.4546, 0.4359, 0.7203], ["Zr", 0.0245, 0.013, 0.5669], ["O", 0.7642, 0.1364, 0.7698], ["O", 0.839, 0.6449, 0.7794], ["Zr", 0.0088, 0.7839, 0.6603], ["N", 0.868, 0.8865, 0.4987], ["N", 0.266, 0.5152, 0.726], ["Zr", 0.1261, 0.6457, 0.9058], ["N", 0.7312, 0.5167, 0.9426], ["Zr", 0.2196, 0.2698, 0.6276], ["O", 0.5089, 0.7502, 0.8564], ["Zr", 0.7037, 0.2585, 0.7243], ["Zr", 0.9548, 0.4883, 0.6116], ["Zr", 0.2551, 0.565, 0.6542], ["Zr", 0.0918, 0.2786, 0.5302], ["Zr", 0.2579, 0.9234, 0.6951], ["O", 0.9675, 0.276, 0.8539], ["N", 0.9993, 0.7715, 0.9314], ["Zr", 0.1618, 0.6728, 0.7518], ["N", 0.6213, 0.8651, 0.7684], ["Zr", 0.0791, 0.9224, 0.8131], ["O", 0.4707, 0.0327, 0.5151], ["Zr", 0.2063, 0.7708, 0.5749], ["Zr", 0.6353, 0.6304, 0.9026], ["Zr", 0.3685, 0.3749, 0.9014], ["Zr", 0.7981, 0.8149, 0.7487], ["Zr", 0.3186, 0.0619, 0.5556], ["O", 0.8389, 0.706, 0.6391], ["N", 0.5163, 0.0681, 0.8177], ["O", 0.7444, 0.0357, 0.8661], ["O", 0.1508, 0.8751, 0.7506], ["Zr", 0.112, 0.3876, 0.8394], ["O", 0.2205, 0.2939, 0.7856], ["O", 0.6361, 0.123, 0.9791], ["O", 0.2517, 0.5082, 0.8607], ["N", 0.1415, 0.617, 0.9741], ["O", 0.0059, 0.0791, 0.776], ["O", 0.6217, 0.6485, 0.5967], ["Zr", 0.3782, 0.6363, 0.8366], ["N", 0.9971, 0.5193, 0.8762], ["O", 0.1498, 0.1939, 0.6907], ["O", 0.4484, 0.8676, 0.6961], ["N", 0.7568, 0.7749, 0.8769], ["O", 0.0578, 0.1826, 0.9561], ["O", 0.8499, 0.0464, 0.5943], ["O", 0.3854, 0.1893, 0.6043], ["O", 0.1155, 0.4233, 0.6588], ["O", 0.8571, 0.9242, 0.695], ["O", 0.3672, 0.3958, 0.4722], ["O", 0.652, 0.8736, 0.615], ["Zr", 0.5251, 0.0344, 0.7502], ["O", 0.3066, 0.447, 0.9577], ["Zr", 0.144, 0.3603, 0.7283], ["O", 0.2797, 0.7415, 0.8832], ["Zr", 0.1387, 0.1097, 0.9025], ["N", 0.3349, 0.8986, 0.6086], ["O", 0.4885, 0.2576, 0.9388], ["O", 0.9612, 0.3167, 0.7326], ["O", 0.8789, 0.3788, 0.4702], ["N", 0.5242, 0.977, 0.8996], ["Zr", 0.4686, 0.7803, 0.6277], ["Zr", 0.9834, 0.1047, 0.7085], ["Zr", 0.7998, 0.2239, 0.5672], ["O", 0.9871, 0.6728, 0.7159], ["O", 0.0621, 0.4973, 0.776], ["O", 0.808, 0.9641, 0.9634], ["N", 0.4873, 0.6181, 0.6788], ["O", 0.4875, 0.432, 0.5677], ["N", 0.9793, 0.1189, 0.5118], ["N", 0.2321, 0.2617, 0.8756], ["Zr", 0.8735, 0.9041, 0.9074], ["O", 0.9923, 0.8291, 0.5891], ["N", 0.2083, 0.7421, 0.6816], ["Zr", 0.6801, 0.5767, 0.6589], ["O", 0.6082, 0.1015, 0.6928], ["Zr", 0.842, 0.4078, 0.8972], ["Zr", 0.3285, 0.523, 0.5411], ["Zr", 0.6526, 0.5317, 0.5463], ["O", 0.3723, 0.8642, 0.4675], ["O", 0.092, 0.6315, 0.6157], ["O", 0.2467, 0.0006, 0.9414]]}, "structure_after_r2scan": {"lattice_angstrom": [[10.88, 0.0, 0.0], [0.0, 10.88, 0.0], [0.0, 0.0, 29.56]], "sites_fractional": [["Si", 0.9461, 0.997, 0.4697], ["Si", 0.2817, 0.2697, 0.4565], ["Si", 0.0069, 0.4745, 0.4581], ["Si", 0.2614, 0.7609, 0.4638], ["Si", 0.4657, 0.979, 0.4643], ["Si", 0.7723, 0.2908, 0.4611], ["Si", 0.471, 0.4941, 0.4511], ["Si", 0.774, 0.7772, 0.4702], ["Si", 0.1297, 0.3651, 0.4092], ["Si", 0.3829, 0.1241, 0.4128], ["Si", 0.1121, 0.886, 0.4243], ["Si", 0.3614, 0.6338, 0.4094], ["Si", 0.6284, 0.387, 0.4136], ["Si", 0.8552, 0.1253, 0.4161], ["Si", 0.6257, 0.8757, 0.4218], ["Si", 0.8836, 0.6325, 0.4221], ["Si", 0.9938, 0.2415, 0.3682], ["Si", 0.2439, 0.999, 0.371], ["Si", 0.0035, 0.7554, 0.3718], ["Si", 0.2479, 0.4983, 0.3653], ["Si", 0.5064, 0.2516, 0.3679], ["Si", 0.7407, 0.9969, 0.3691], ["Si", 0.5037, 0.7539, 0.3694], ["Si", 0.7584, 0.5111, 0.3697], ["Si", 0.125, 0.125, 0.322], ["Si", 0.375, 0.375, 0.322], ["Si", 0.125, 0.625, 0.322], ["Si", 0.375, 0.875, 0.322], ["Si", 0.625, 0.125, 0.322], ["Si", 0.875, 0.375, 0.322], ["Si", 0.625, 0.625, 0.322], ["Si", 0.875, 0.875, 0.322], ["Si", 0.0, 0.0, 0.276], ["Si", 0.25, 0.25, 0.276], ["Si", 0.0, 0.5, 0.276], ["Si", 0.25, 0.75, 0.276], ["Si", 0.5, 0.0, 0.276], ["Si", 0.75, 0.25, 0.276], ["Si", 0.5, 0.5, 0.276], ["Si", 0.75, 0.75, 0.276], ["Si", 0.125, 0.375, 0.23], ["Si", 0.375, 0.125, 0.23], ["Si", 0.125, 0.875, 0.23], ["Si", 0.375, 0.625, 0.23], ["Si", 0.625, 0.375, 0.23], ["Si", 0.875, 0.125, 0.23], ["Si", 0.625, 0.875, 0.23], ["Si", 0.875, 0.625, 0.23], ["Si", 0.0, 0.25, 0.184], ["Si", 0.25, 0.0, 0.184], ["Si", 0.0, 0.75, 0.184], ["Si", 0.25, 0.5, 0.184], ["Si", 0.5, 0.25, 0.184], ["Si", 0.75, 0.0, 0.184], ["Si", 0.5, 0.75, 0.184], ["Si", 0.75, 0.5, 0.184], ["Si", 0.125, 0.125, 0.138], ["Si", 0.375, 0.375, 0.138], ["Si", 0.125, 0.625, 0.138], ["Si", 0.375, 0.875, 0.138], ["Si", 0.625, 0.125, 0.138], ["Si", 0.875, 0.375, 0.138], ["Si", 0.625, 0.625, 0.138], ["Si", 0.875, 0.875, 0.138], ["Si", 0.0008, 0.9972, 0.091], ["Si", 0.2517, 0.2495, 0.0902], ["Si", 0.0017, 0.499, 0.0907], ["Si", 0.2477, 0.7507, 0.0914], ["Si", 0.4984, 0.0008, 0.0917], ["Si", 0.7486, 0.2517, 0.0924], ["Si", 0.5044, 0.4937, 0.0912], ["Si", 0.7574, 0.7441, 0.0903], ["Si", 0.1229, 0.3699, 0.044], ["Si", 0.3751, 0.1258, 0.0417], ["Si", 0.12, 0.8721, 0.0416], ["Si", 0.3742, 0.6174, 0.049], ["Si", 0.6289, 0.3715, 0.0415], ["Si", 0.8775, 0.1293, 0.0484], ["Si", 0.6263, 0.871, 0.0487], ["Si", 0.8813, 0.6188, 0.0398], ["Si", 0.9855, 0.256, 0.9967], ["Si", 0.2719, 0.9736, 0.9989], ["Si", 0.0296, 0.7219, 0.9913], ["Si", 0.2369, 0.5122, 0.0015], ["Si", 0.528, 0.2209, 0.9952], ["Si", 0.7318, 0.0207, 0.0076], ["Si", 0.4851, 0.7572, 0.0061], ["Si", 0.7853, 0.4611, 0.9957], ["N", 0.524, 0.7127, 0.9522], ["O", 0.7033, 0.707, 0.5139], ["O", 0.5047, 0.5336, 0.7801], ["N", 0.344, 0.6407, 0.5963], ["O", 0.5067, 0.5571, 0.5004], ["Zr", 0.3398, 0.1538, 0.8123], ["Zr", 0.884, 0.4899, 0.7407], ["O", 0.5995, 0.3821, 0.6794], ["N", 0.5095, 0.2626, 0.7545], ["Zr", 0.7218, 0.0194, 0.6462], ["N", 0.2418, 0.685, 0.5147], ["N", 0.8837, 0.3533, 0.9714], ["O", 0.7143, 0.2952, 0.5137], ["Zr", 0.5116, 0.3077, 0.6186], ["O", 0.2191, 0.4103, 0.5807], ["O", 0.3395, 0.7101, 0.7791], ["Zr", 0.7963, 0.7585, 0.5738], ["N", 0.379, 0.8652, 0.9913], ["N", 0.9893, 0.0123, 0.8703], ["O", 0.637, 0.1699, 0.611], ["O", 0.4686, 0.274, 0.8503], ["N", 0.1283, 0.1479, 0.5846], ["O", 0.4948, 0.502, 0.8736], ["Zr", 0.4068, 0.8447, 0.9223], ["O", 0.7209, 0.2696, 0.8629], ["Zr", 0.5091, 0.7039, 0.7389], ["O", 0.2239, 0.0236, 0.8388], ["Zr", 0.8821, 0.6572, 0.8438], ["O", 0.886, 0.8553, 0.8025], ["O", 0.734, 0.3984, 0.7655], ["O", 0.8423, 0.5753, 0.56], ["O", 0.6925, 0.6593, 0.7141], ["N", 0.2426, 0.2061, 0.5069], ["Zr", 0.8667, 0.1283, 0.8289], ["O", 0.177, 0.933, 0.5424], ["O", 0.3596, 0.3668, 0.6613], ["O", 0.3369, 0.0437, 0.7465], ["O", 0.7003, 0.4049, 0.5998], ["O", 0.8435, 0.4663, 0.6745], ["Zr", 0.6178, 0.4046, 0.8234], ["O", 0.0768, 0.9588, 0.6725], ["O", 0.092, 0.4651, 0.5044], ["N", 0.7425, 0.5156, 0.8537], ["O", 0.8283, 0.1592, 0.6812], ["O", 0.0749, 0.7266, 0.8304], ["Zr", 0.5776, 0.1388, 0.8845], ["N", 0.9489, 0.3324, 0.5826], ["Zr", 0.6208, 0.8904, 0.8439], ["Zr", 0.4464, 0.4193, 0.7239], ["Zr", 0.0119, 0.0115, 0.5659], ["O", 0.7488, 0.1293, 0.7747], ["O", 0.8259, 0.6293, 0.7818], ["Zr", 0.0003, 0.7791, 0.6621], ["N", 0.866, 0.8809, 0.4991], ["N", 0.2636, 0.5095, 0.7266], ["Zr", 0.1226, 0.6456, 0.906], ["N", 0.7318, 0.5139, 0.9452], ["Zr", 0.2033, 0.2697, 0.6271], ["O", 0.5106, 0.7443, 0.8581], ["Zr", 0.6893, 0.2427, 0.7268], ["Zr", 0.947, 0.4967, 0.6141], ["Zr", 0.2532, 0.5573, 0.6538], ["Zr", 0.0713, 0.2788, 0.5272], ["Zr", 0.2588, 0.9114, 0.6924], ["O", 0.9655, 0.2727, 0.854], ["N", 0.9988, 0.7705, 0.9346], ["Zr", 0.1602, 0.6659, 0.7517], ["N", 0.6204, 0.8484, 0.7701], ["Zr", 0.0771, 0.9148, 0.8136], ["O", 0.4627, 0.0379, 0.5155], ["Zr", 0.2029, 0.7676, 0.5761], ["Zr", 0.6344, 0.6261, 0.9061], ["Zr", 0.3677, 0.369, 0.903], ["Zr", 0.7972, 0.7972, 0.7477], ["Zr", 0.3052, 0.0748, 0.5516], ["O", 0.8389, 0.6763, 0.6365], ["N", 0.5079, 0.0518, 0.8191], ["O", 0.7425, 0.03, 0.8672], ["O", 0.1533, 0.8627, 0.7541], ["Zr", 0.1118, 0.3828, 0.8406], ["O", 0.2172, 0.2898, 0.7859], ["O", 0.6365, 0.1194, 0.9823], ["O", 0.2509, 0.503, 0.8616], ["N", 0.1409, 0.615, 0.9753], ["O", 0.9955, 0.0672, 0.7763], ["O", 0.6197, 0.6411, 0.5954], ["Zr", 0.3789, 0.6296, 0.8386], ["N", 0.996, 0.5141, 0.8784], ["O", 0.1436, 0.1943, 0.6905], ["O", 0.4476, 0.8536, 0.6999], ["N", 0.758, 0.7687, 0.8794], ["O", 0.0543, 0.1766, 0.9566], ["O", 0.846, 0.0654, 0.5962], ["O", 0.3699, 0.1872, 0.6037], ["O", 0.1064, 0.4256, 0.6607], ["O", 0.8472, 0.9042, 0.6915], ["O", 0.3646, 0.396, 0.4725], ["O", 0.6545, 0.8662, 0.6145], ["Zr", 0.5184, 0.015, 0.7509], ["O", 0.3084, 0.4432, 0.9591], ["Zr", 0.1398, 0.358, 0.7294], ["O", 0.2827, 0.7344, 0.8854], ["Zr", 0.1367, 0.1047, 0.9026], ["N", 0.3217, 0.8878, 0.6197], ["O", 0.4885, 0.2515, 0.9405], ["O", 0.9597, 0.306, 0.7368], ["O", 0.903, 0.3657, 0.4727], ["N", 0.5286, 0.9695, 0.9013], ["Zr", 0.4673, 0.7706, 0.629], ["Zr", 0.9834, 0.1038, 0.7098], ["Zr", 0.789, 0.2411, 0.5742], ["O", 0.9719, 0.6739, 0.7186], ["O", 0.0575, 0.4945, 0.7759], ["O", 0.8073, 0.9588, 0.9661], ["N", 0.4814, 0.6093, 0.6773], ["O", 0.4847, 0.4241, 0.5684], ["N", 0.9746, 0.1145, 0.5099], ["N", 0.2288, 0.2586, 0.8769], ["Zr", 0.8724, 0.8994, 0.9103], ["O", 0.9736, 0.8331, 0.5924], ["N", 0.1966, 0.7289, 0.6841], ["Zr", 0.6722, 0.5581, 0.657], ["O", 0.6059, 0.0806, 0.6948], ["Zr", 0.8429, 0.4032, 0.9003], ["Zr", 0.3222, 0.5198, 0.5399], ["Zr", 0.6511, 0.5206, 0.5448], ["O", 0.3707, 0.8636, 0.4705], ["O", 0.0876, 0.6339, 0.615], ["O", 0.246, 0.9981, 0.9427]]}, "definitions": "The barrier for holes is the channel's valence edge less the insulator's, and that for electrons is the insulator's conduction edge less the channel's. By our own rule, the glass's valence edge passes over one filled level for every 20 anions, which in oxides usually puts it 0.2 to 0.7 eV under the highest, and with nitrogen can put it further. Its conduction edge passes over up to as many empty levels that are spread over fewer than ten atoms.", "run_times": ["r²SCAN and HSE06 on the channel's crystal in our DFT code (8 atoms): 26 s on 16 vCPUs (Intel Xeon).", "melt, quench and vibrations of the glass with PET-MAD, 6 runs (104 atoms): 971 to 1,063 s each on 4 vCPUs (Intel Xeon).", "r²SCAN relaxation of the glass in our DFT code, 6 runs (104 atoms): 170 to 737 s each on 16 vCPUs (AMD EPYC, Intel Xeon).", "levels of the glass in our DFT code, once with HSE06 and twice with dielectric-dependent PBE0, 6 runs (104 atoms): 196 to 288 s each on 16 vCPUs (AMD EPYC).", "melt and quench of the insulator on the channel with PET-MAD, 10 runs (217 atoms): 793 to 1,263 s each on 16 vCPUs (AMD EPYC, Intel Xeon).", "r²SCAN relaxation of the stack in our DFT code, 10 runs (217 atoms): 101 to 197 s each on 16 vCPUs (AMD EPYC, Intel Xeon)."]}